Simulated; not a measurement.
{"formula": "As2O3", "space_group": "P2_1/c", "property": "vacancy", "of": {"defect": "As vacancy", "site": ["As", "4e", 0.1551, 0.1481, 0.1493], "charge": 0}, "method": {"name": "r²SCAN+rVV10 supercell, relaxed in a fixed cell", "program": "dft", "known_error": "In 25 pure metals the vacancy's energy was 0.3 eV from the measured one on average and up to 1.1 eV off, and five vacancies other than O's in compounds with a gap were 0.2 to 1.1 eV too low; no alloy or metallic compound was checked, and of magnetic compounds only two oxides, whose O vacancies were 0.3 and 0.9 eV too high."}, "notes": ["It is in a supercell of 80 atoms that repeats every 10.1 Å.", "In the compound the chemical potential of As is at most its element's, and wherever it is lower, the vacancy costs less by as much.", "Only the neutral defect was calculated, though in a crystal with a gap a charged one may cost less.", "An element's sites are numbered in the order in which the structure lists them.", "The remaining notes are on the crystal's structure and ground state.", "The gap in r²SCAN+rVV10 is typically 20 to 30% too narrow, by our tests."], "caution": "Some of these results are doubtful; see the notes after them.", "values": {"formation_energy_with_its_atom_put_in_its_element_eV": 4.19, "the_same_with_no_atom_moved_eV": 7.58, "element_as": "grey As (space group R-3m)", "change_of_net_moment_muB": 1.0}, "structure": {"cell": {"a": 4.525, "b": 12.844, "c": 6.68, "beta": 127.92}, "sites": [["As", "4e", 0.1551, 0.1481, 0.1493], ["As", "4e", 0.2852, 0.099, 0.7413], ["O", "4e", -0.0006, 0.5997, 0.6564], ["O", "4e", 0.1408, 0.2176, 0.5678], ["O", "4e", 0.3129, 0.6399, 0.4491]], "relaxed_in": "r²SCAN+rVV10", "starting_structure": "a measured one from the Crystallography Open Database"}, "ground_state": {"method": "r²SCAN+rVV10", "program": "dft", "energy_above_hull_meV_per_atom": 0, "magnetic_order": "none"}, "notes_on_the_results": {"notes": ["Of the sites that DFT relaxed, the cheapest is As1.", "Relaxing moves the nearest atoms: 3 O by between 0.35 Å inwards and 0.40 Å outwards. The distances that shorten by 0.4 Å or more, to under 3.6 Å, are 1 As–O from 3.53 to 1.72 Å, 1 As–As from 5.12 to 3.44 Å, 1 As–O from 3.34 to 2.92 Å, 1 As–O from 3.99 to 3.40 Å, 1 As–O from 4.33 to 3.49 Å, 1 O–O from 3.44 to 2.84 Å and 2 more, which may include new bonds. One further As atom moves by 1.5 Å.", "The crystal's gap in r²SCAN+rVV10 is 4.20 eV, and the vacancy leaves 1.0 empty states in it, about 1.0 eV above the valence band. Further empty levels lie down to about 0.1 eV under the conduction band.", "Many real oxides, nitrides and halides trap a hole on one or two anions beside a cation's vacancy, and a functional without exact exchange tends to spread it. So such a vacancy's empty levels may lie much deeper in the gap, and nothing here shows that it is a shallow acceptor.", "A learned potential (PET-OMat) gave DFT its first guess. It also pushed the atoms around this vacancy to look for other minima, and the lowest that it reached in that way led DFT to the form that counts. Such a search can miss a still lower one. From the undistorted crystal, DFT reached the same energy. Six further starting structures for DFT, on one of the sites, had a new bond between two of the vacancy's anions, or one anion moved into the empty site. Those gave no clearly lower form. Also relaxed: As1 from a starting structure with bonded anions, 1.78 eV higher (its largest move is O's 0.73 Å and its shortest new contact is O–O at 1.46 Å); As1 from a starting structure with bonded anions, 2.06 eV higher (its largest move is O's 1.23 Å and its shortest new contact is O–O at 1.48 Å); As1 from a starting structure with bonded anions, 2.13 eV higher (its largest move is O's 1.67 Å and its shortest new contact is O–O at 1.46 Å); As1 from a starting structure with an anion in the empty site, 3.42 eV higher. A further site was relaxed only with that potential, which can't rule out As2."]}, "run_times": {"this_property": ["The learned potential PET-OMat, relaxations of a supercell with a vacancy (79 atoms, 2 defect positions): 5.2 min on 16 vCPUs (AMD EPYC).", "r²SCAN+rVV10 relaxation in a fixed cell, 17 runs (6 k-points): from 44 s (80 atoms, 7 steps) to 4.3 min (79 atoms, spin-polarised, 7 steps) on 16 vCPUs (Intel Xeon), summing to 37 min.", "r²SCAN+rVV10 single point, 19 runs: from 20 s (20 atoms, 64 k-points) to 2.9 min (79 atoms, 16 k-points, spin-polarised) on 16 vCPUs (Intel Xeon), summing to 20 min.", "r²SCAN+rVV10 single point (20 atoms, 24 k-points): 15 s on 4 vCPUs (Intel Xeon).", "Together these used 16 vCPU-hours.", "Its runs, timed or not, include those on the perfect crystal, but not any shared ones behind its element's energy."]}}